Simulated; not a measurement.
{"formula": "NaLiWF6", "space_group": "C2/c", "property": "band gap", "method": {"name": "HSE06, without phonons or spin–orbit coupling", "program": "dft", "known_error": "In our one test on a magnet of a 4d or 5d metal HSE06's gap was about 2 eV wider than the measured one, and in 44 magnetic insulators of 3d metals it missed by 0.7 eV on average."}, "notes": ["The least direct gap is taken within one spin.", "Spin–orbit coupling, which is left out, may change this gap.", "An atomic sphere holds only a third to three quarters of a 4d or 5d ion's spin.", "Coordinates of k are in the reciprocal axes of the conventional cell.", "The remaining notes are on the crystal's structure and ground state.", "The gap in r²SCAN+U may be too narrow, but a U on Mo or W can also open a gap in a crystal that is really a metal.", "The magnetic orders were compared without spin–orbit coupling, which is strong on W, and can change which is lowest.", "r²SCAN+U can choose the wrong magnetic order, or give one to a crystal that really has none.", "With a U, an order of the d orbitals can distort a crystal far more than it really does."], "caution": "The crystal's structure or ground state is in some doubt; see the notes after the results.", "values": {"band_gap_eV": 2.11, "gap_type": "indirect", "valence_top_at": "Γ", "conduction_bottom_at": "zone-boundary point k = (0, 1, 0)", "least_direct_gap_eV": 2.17, "least_direct_gap_at": "zone-boundary point k = (0, 1, 0)", "band_gap_with_spin_orbit_eV": null, "sizes_of_the_largest_moments_within_atomic_spheres_μB": {"W": 0.93}}, "structure": {"cell": {"a": 5.378, "b": 8.999, "c": 9.548, "beta": 90.13}, "sites": [["Na", "4a", 0, 0, 0], ["Li", "4e", 0, 0.3236, 0.25], ["W", "4e", 0, 0.6655, 0.25], ["F", "8f", 0.1478, 0.4984, 0.6422], ["F", "8f", 0.1738, 0.1849, 0.6385], ["F", "8f", 0.177, 0.1728, 0.1415]], "relaxed_in": "r²SCAN+U (U = 3 eV on W)", "starting_structure": "a calculated one from the Alexandria database"}, "ground_state": {"method": "r²SCAN+U", "program": "dft", "energy_above_hull_meV_per_atom": 18, "band_gap_eV": 2.36, "band_gap_with_spin_orbit_eV": 2.36, "magnetic_order": "ferromagnetic", "kind_of_order_is_decided_in_this_method": false}, "notes_on_the_results": {"notes": ["Both edges belong to the majority spin.", "HSE06 with spin–orbit coupling isn't set up here for magnets. The change that the coupling makes in r²SCAN+U would leave a gap of 2.12 eV, but what it does to this partly filled shell there needn't hold in HSE06.", "The remaining notes are on the crystal's structure and ground state.", "The crystal's relaxation began in space group P-31c with 18 atoms in the primitive cell, and didn't keep that symmetry.", "The magnetic order is undecided, since the lowest states are too close to rank with confidence."]}, "run_times": {"this_property": ["HSE06 single point with band energies, 2 runs (18 atoms, 32 k-points, bands at 3 k-points, spin-polarised): 45 to 69 s each on 16 vCPUs (Intel Xeon).", "PBEsol+U single point, 2 runs (18 atoms, 12 k-points, spin-polarised): 10 to 14 s each on 4 vCPUs (Intel Xeon).", "PBEsol+U search for the lowest filling of the orbitals (18 atoms, 12 k-points, spin-polarised, light settings): 74 s on 4 vCPUs (Intel Xeon).", "Together these used 37 vCPU-minutes."]}}